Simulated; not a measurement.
{"formula": "GaRhO3", "space_group": "R-3", "property": "electronic permittivity and Born charges", "method": {"name": "HSE06 perturbation theory, with the ions held, on the structure from r²SCAN", "program": "dft", "known_error": "In our tests of HSE06 on 19 crystals without moments, the electronic permittivity was typically 2% from the measured one, and at worst 35% too low."}, "notes": ["The indices and the reflectance, at normal incidence, hold well below the gap and above the vibrations, and the polarisability is by Clausius and Mossotti's relation. A single permittivity is a mean over directions, and the single index and the reflectance follow from the mean electronic permittivity. The principal indices are listed lowest first, and the birefringence is their spread.", "Tensors have x along a and y in the plane of a and b, and a Born tensor is that of the atom at its site's listed position, with a row for each direction of the field.", "The structure's stability wasn't tested in HSE06.", "The remaining notes are on the crystal's structure and ground state.", "In our tests on compounds of Rh, Ir, Pd, Pt or Au with oxygen or a halogen, the gap in r²SCAN was typically 30 to 50% narrower than HSE06's, which may itself be too wide."], "structure": {"cell": {"a": 5.081, "c": 13.67}, "sites": [["Ga", "6c", 0, 0, 0.1418], ["Rh", "6c", 0, 0, 0.345], ["O", "18f", 0.0027, 0.3031, 0.7531]], "relaxed_in": "r²SCAN", "starting_structure": "a calculated one from the Alexandria database"}, "values": {"electronic_permittivity": 5.54, "refractive_index": 2.35, "principal_refractive_indices": [2.339, 2.361, 2.361], "birefringence": 0.022, "reflectance_below_the_gap": 0.163, "electronic_polarisability_Å3_per_formula_unit": 7.32, "electronic_permittivity_tensor": [[5.58, 0, 0], [0, 5.58, 0], [0, 0, 5.47]], "born_charges_e": [{"site": "Ga", "mean": 3.66, "tensor": [[3.42, -0.35, 0], [0.35, 3.42, 0], [0, 0, 4.14]]}, {"site": "Rh", "mean": 2.7, "tensor": [[2.85, 0.04, 0], [-0.04, 2.85, 0], [0, 0, 2.39]]}, {"site": "O", "mean": -2.12, "tensor": [[-2.07, 0.33, -0.58], [0.12, -2.11, -0.59], [-0.71, -0.54, -2.17]]}]}, "ground_state": {"method": "r²SCAN", "program": "dft", "energy_above_hull_meV_per_atom": 70, "magnetic_order": "none"}, "notes_on_the_results": {"notes": ["The remaining notes are on the crystal's structure and ground state.", "The crystal lies 70 meV per atom above another structure of this formula, one from our own calculations in space group P6_3/mmc."]}, "run_times": {"this_property": ["HSE06 single point (10 atoms, 50 k-points): 15 s on 16 vCPUs (Intel Xeon).", "HSE06 DFPT permittivity and Born charges with their ground state (10 atoms, 50 k-points, further k-points of its own for the field's response): 55 s on 16 vCPUs (Intel Xeon).", "Together these used 19 vCPU-minutes."]}}